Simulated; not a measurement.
{"formula": "Sr4RhTaO8", "space_group": "Cmmm", "property": "point defect", "of": {"defect": "La on Sr's site", "site": ["Sr", "4i", 0, 0.3524, 0]}, "method": {"name": "r²SCAN supercell at one k-point, searched from several starting structures in PBEsol, corrected for its size, and set against HSE06's band edges", "program": "VASP 6.6.1, with our DFT code for the band edges and the permittivity, and pydefect 0.10.1 for the correction"}, "notes": ["Charges from +1 to −1 were calculated, in a supercell of 84 atoms whose images lie 11.1 Å apart. There, at one mean-value k-point, away from Γ, VASP relaxed twelve defect structures with PBEsol, and then, with r²SCAN, the best at each charge that the defect held. A relaxation stops, often at its first step in the second functional, once it is predicted to gain under 4 meV more in the first or 8 meV in the second, and that gain is counted. One that runs out of steps may have up to 50 meV left. The size correction (after Kumagai and Oba) uses a static permittivity of 13 to 21 by axis. Of two sites it is on the one that is lowest at a charge of +1, by 0.18 eV in PBEsol. Its other charges were started only there, and on another site its levels may differ.", "The remaining notes are on the crystal's structure and ground state.", "In our tests on compounds of Rh, Ir, Pd, Pt or Au with oxygen or a halogen, the gap in r²SCAN was typically 30 to 50% narrower than HSE06's, which may itself be too wide."], "values": {"host_band_gap_eV": 3.5, "stable_charges": [1, 0, -1], "transition_levels": [{"charges": "+1/0", "above_valence_band_eV": 2.97, "below_conduction_band_eV": 0.53}, {"charges": "0/-1", "above_valence_band_eV": 3.02, "below_conduction_band_eV": 0.48}], "formation_energy_with_fermi_level_at_valence_band_top_eV": {"+1": -1.08, "0": 1.89, "-1": 4.9}, "formation_energy_with_fermi_level_in_mid_gap_eV": 0.67, "growth_for_these_energies": {"favours_the_defect": "most", "chemical_potentials_from_elements_at_0_K_eV": {"La": -6.08, "Sr": -3.96}, "in_equilibrium_with": ["elemental Rh", "solid La₂O₃ from the Materials Project", "solid La₃TaO₇ from the Materials Project", "solid Sr₅La₆Ta₄O₂₄ (structure by analogy)"]}, "unpaired_electrons": {"+1": 0, "0": 1, "-1": 0}, "capture_of_a_carrier": {"charge_before": 0, "captures": "hole", "zero_phonon_line_eV": 2.97, "relaxation_energy_eV": 1.24, "mean_phonon_energy_meV": 56, "huang_rhys_factor": 22.4, "classical_barrier_to_nonradiative_capture_eV": 0.6, "emission_peak_if_radiative_eV": 1.72, "emission_width_at_300_K_eV": 0.7}}, "structure": {"cell": {"a": 5.574, "b": 12.697, "c": 5.568}, "sites": [["Sr", "4i", 0, 0.3524, 0], ["Sr", "4j", 0, 0.1453, 0.5], ["Rh", "2a", 0, 0, 0], ["Ta", "2c", 0.5, 0, 0.5], ["O", "4i", 0, 0.1642, 0], ["O", "4j", 0, 0.34, 0.5], ["O", "8o", 0.2529, 0, 0.2539]], "relaxed_in": "r²SCAN", "starting_structure": "a guess, made by putting other elements into another crystal's structure, and relaxing or resizing it with learned potentials"}, "ground_state": {"method": "r²SCAN", "program": "our DFT code", "energy_above_hull_meV_per_atom": 0, "magnetic_order": "none"}, "notes_on_the_results": {"notes": ["Aligned by the mean electrostatic potential, HSE06's valence-band top lies 0.96 eV below r²SCAN's, and its conduction-band bottom 0.68 eV above r²SCAN's, whose gap is 1.86 eV with the supercell's settings. These values leave out spin–orbit coupling, which hardly changes the ground state's gap. Unless it is said below, a deep level stays put while those edges move, so its depth changes by that edge's shift.", "At a charge of +1, it has 9 O at 2.29 to 2.74 Å, where Sr had 9 O at 2.39 to 2.80 Å. At a charge of 0, with one unpaired electron and 72% of the atoms' spin on one Rh, it has 9 O at 2.29 to 2.82 Å, where Sr had 9 O at 2.39 to 2.80 Å. At a charge of −1, it has 9 O at 2.17 to 2.92 Å, where Sr had 9 O at 2.39 to 2.80 Å, and one O atom has moved 2.0 Å off its site.", "At a charge of 0 the defect can capture a hole from the valence-band top, which frees 2.97 eV. The atoms then move, by 3.6 amu^½ Å in mass-weighted distance, and give 1.24 eV to phonons, so the emission peaks at 1.72 eV. Of that relaxation, 0.26 eV is the correction for the cell's size, mostly for the ions' polarisation beyond it. The motion and its forces are only those within the cell. By the forces that set off that motion, the phonons' mean energy is 56 meV, and so the Huang–Rhys factor is 22. That makes the band 0.62 eV wide at half its height in the cold, and 0.70 eV at 300 K. The two states' parabolas cross 0.60 eV up, which is the classical barrier to capture without light. Any error in HSE06's gap passes into these energies. Stiff modes rule the phonons' mean energy, so the Huang–Rhys factor is a lower bound. The hole is taken from its band's edge, though by this method it first traps itself in this crystal, by 0.44 eV, which would lower the zero-phonon line by as much. In our tests in GaN, this method's emission peaks were 0.15 to 0.9 eV too low.", "Where La has a partly filled d or f shell, its levels are less sure, since r²SCAN misplaces such a shell. At a charge of −1 the extra electrons spread widely from each of the search's usual starting structures that settled in PBEsol, whose conduction band lies too low. So four distorted starting structures were relaxed again at a k-point where that band lies 0.17 eV higher. The lowest structure that kept those electrons localised was relaxed in r²SCAN at the usual k-point, and kept them there too.", "O₂ is taken as no richer than at 1000 K and 1 bar, and all else is at 0 K. With the Fermi level less than 1.08 eV above the valence-band top its energy is below zero, so it would form until it had pushed the Fermi level back.", "The level (0/−1) lies inside r²SCAN's own conduction band, and would leave the gap if it moved with that edge to HSE06's. The charge 0 is stable by only 0.02 eV, which is within this method's error, so it may not be stable at all. Only the nearest neighbours are listed, so longer bonds may be left out. In such a compound of Rh and Ta, HSE06's gap may be too wide as well as too narrow, and the levels' depths err with it. The edges' error also passes into the formation energies of charged states, and of those with a shallow or localised carrier."], "on_the_method": {"known_error": "Twenty donors' levels were 0.15 eV from measured ones on average, but the seven deeper than 0.1 eV were 0.4 off and the worst 1.4; formation energies were 0.5 eV off for Schottky and Frenkel pairs, nearly all in halides, and a like calculation of neutral oxygen vacancies was 0.8 eV off."}}, "run_times": {"this_property": ["Our DFT code, r²SCAN single point (14 atoms, 48 k-points): 13 s on 4 vCPUs (Intel Xeon).", "Our DFT code, HSE06 single point with band energies (14 atoms, 48 k-points, bands at 3 k-points): 2.2 min on 16 vCPUs (Intel Xeon).", "Our DFT code, r²SCAN single point with band energies (14 atoms, 162 k-points, bands at 4 k-points): 22 s on 4 vCPUs (Intel Xeon).", "Our DFT code, r²SCAN DFPT Γ-point phonons, permittivity and Born charges with their ground state (14 atoms, 96 k-points, further k-points of its own for the field's response): 52 s on 16 vCPUs (AMD EPYC).", "pydefect, finite-size charge corrections, 19 runs: 2 to 5 s each on 4 vCPUs (Intel Xeon), summing to 55 s.", "Its runs, timed or not, include those on the perfect crystal, and any on an element, but not those behind its hull of competing phases."]}}